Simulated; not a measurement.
{"formula": "Na3Mn(BO3)(PO4)", "space_group": "P2_1/m", "property": "electric field gradients and quadrupole couplings", "method": {"name": "r²SCAN+U (U = 1.7 eV on Mn)", "program": "dft", "known_error": "In our tests on 74 crystals, none a known magnet or with a U, 83 quadrupole couplings lay typically 10% from the measured ones, but small ones can be far off, and in four salts with nearly degenerate d orbitals Fe's Mössbauer splittings were mostly 1.6 to 3 times too large."}, "notes": ["The gradients are for atoms at rest. Vzz is the tensor's principal value of largest size. A coupling is the size of eQVzz/h, for the isotope's tabulated quadrupole moment Q (Stone, IAEA, INDC(NDS)-0833, 2021). A site's number counts its element's sites in the structure's order.", "The gradients are those of the magnetic state, whose order, uneven filling of the orbitals or slight distortion can give a site a gradient or an asymmetry that the structure's symmetry forbids. Where it makes a site's atoms differ, the largest is given. An NQR line leaves out the hyperfine field of that order, which would split it.", "The remaining notes are on the crystal's structure and ground state.", "In our tests on oxides, the gap in r²SCAN with a U missed measured ones by 0.5 eV on average, and was about as often too wide as too narrow.", "r²SCAN+U can choose the wrong magnetic order, or give one to a crystal that really has none."], "caution": "Some of these results are doubtful; see the notes after them.", "structure": {"cell": {"a": 5.111, "b": 6.934, "c": 8.669, "beta": 91.79}, "sites": [["Na", "2e", 0.23, 0.25, 0.078], ["Na", "4f", 0.2562, 0.508, 0.738], ["Mn", "2e", 0.7814, 0.25, 0.6623], ["B", "2e", 0.7238, 0.25, 0.9325], ["P", "2e", 0.2789, 0.25, 0.4172], ["O", "2e", 0.1255, 0.25, 0.5675], ["O", "2e", 0.5223, 0.25, 0.8194], ["O", "2e", 0.5767, 0.25, 0.4646], ["O", "2e", 0.6945, 0.25, 0.0842], ["O", "2e", 0.9642, 0.25, 0.8598], ["O", "4f", 0.2164, 0.0715, 0.319]], "relaxed_in": "r²SCAN+U (U = 1.7 eV on Mn)", "starting_structure": "a calculated one from the Materials Project"}, "values": {"sites": {"Na1": {"Vzz_1e21_V_per_m2": 1.75, "asymmetry": 0.67, "isotope": "23Na", "quadrupole_coupling_size_MHz": 4.4, "highest_NQR_line_MHz": 2.36}, "Na2": {"Vzz_1e21_V_per_m2": -1.11, "asymmetry": 0.98, "isotope": "23Na", "quadrupole_coupling_size_MHz": 2.8, "highest_NQR_line_MHz": 1.6}, "Mn": {"Vzz_1e21_V_per_m2": 3.17, "asymmetry": 0.76, "isotope": "55Mn", "quadrupole_coupling_size_MHz": 25.3, "highest_NQR_line_MHz": 6.95}, "B": {"Vzz_1e21_V_per_m2": 2.59, "asymmetry": 0.4, "Vzz_axis": "along b", "isotope": "11B", "quadrupole_coupling_size_MHz": 2.54, "highest_NQR_line_MHz": 1.31}, "P": {"Vzz_1e21_V_per_m2": 1.61, "asymmetry": 0.96}, "O1": {"Vzz_1e21_V_per_m2": 9.94, "asymmetry": 0.09, "isotope": "17O", "quadrupole_coupling_size_MHz": 6.15, "highest_NQR_line_MHz": 1.84}, "O2": {"Vzz_1e21_V_per_m2": -4.58, "asymmetry": 0.93, "isotope": "17O", "quadrupole_coupling_size_MHz": 2.84, "highest_NQR_line_MHz": 0.759}, "O3": {"Vzz_1e21_V_per_m2": 9.37, "asymmetry": 0.41, "isotope": "17O", "quadrupole_coupling_size_MHz": 5.8, "highest_NQR_line_MHz": 1.69}, "O4": {"Vzz_1e21_V_per_m2": -4.51, "asymmetry": 0.53, "isotope": "17O", "quadrupole_coupling_size_MHz": 2.79, "highest_NQR_line_MHz": 0.797}, "O5": {"Vzz_1e21_V_per_m2": -4.21, "asymmetry": 0.77, "isotope": "17O", "quadrupole_coupling_size_MHz": 2.6, "highest_NQR_line_MHz": 0.715}, "O6": {"Vzz_1e21_V_per_m2": 8.43, "asymmetry": 0.03, "isotope": "17O", "quadrupole_coupling_size_MHz": 5.22, "highest_NQR_line_MHz": 1.56}}}, "ground_state": {"method": "r²SCAN+U", "program": "dft", "energy_above_hull_meV_per_atom": 11, "magnetic_order": "antiferromagnetic"}, "notes_on_the_results": {"notes": ["By Löwdin's projections, B's p orbital along the axis of Vzz holds 0.59 electrons, and the two across it 0.65 each on average. These counts move charge from anions to cations, so they compare only between sites with like neighbours, and to about 0.03 electron. In our tests an imbalance of under 0.2 electron followed the gradient poorly.", "Where the asymmetry is near 1, Vzz's sign and axis say little.", "The remaining notes are on the crystal's structure and ground state.", "The electrons with a U may settle in several states, and this is the lowest that a search found in this cell."]}, "run_times": {"this_property": ["r²SCAN+U single point with electric field gradients (52 atoms, 72 k-points, spin-polarised): 2.6 min on 16 vCPUs (Intel Xeon).", "r²SCAN+U single point (52 atoms, 72 k-points, spin-polarised): 1.9 min on 16 vCPUs (AMD EPYC).", "Together these used 72 vCPU-minutes."]}}